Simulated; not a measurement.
{"formula": "La2AcPuO8", "space_group": "P2/m", "property": "band gap", "method": {"name": "HSE06, without phonons or spin–orbit coupling", "program": "dft", "known_error": "We have no test on such magnets, and in our tests on four magnetic dioxides of actinides HSE06 missed the measured gap by 0.3 eV on average."}, "notes": ["The least direct gap is taken within one spin.", "Spin–orbit coupling, which is left out, splits a partly filled f shell, and may change this gap markedly.", "Coordinates of k are in the reciprocal axes of the conventional cell.", "The remaining notes are on the crystal's structure and ground state.", "A partly filled 5f shell has several states in r²SCAN, and a calculation can end in one that is up to 0.1 eV per atom above the lowest, with another gap and another ranking of the magnetic orders.", "r²SCAN puts the filled 5f levels of plutonium too high and the empty ones too low, so the real gap may be much wider than r²SCAN's, as it was by 1.5 to 2 eV in our tests of three dioxides.", "r²SCAN can choose the wrong magnetic order, or give one to a crystal that really has none."], "caution": "The crystal's structure or ground state is in some doubt; see the notes after the results.", "structure": {"cell": {"a": 4.206, "b": 7.732, "c": 5.65, "beta": 96.49}, "sites": [["La", "2i", 0, 0.248, 0], ["Ac", "1g", 0.5, 0, 0.5], ["Pu", "1h", 0.5, 0.5, 0.5], ["O", "2m", 0.011, 0, 0.762], ["O", "2n", 0.0968, 0.5, 0.2969], ["O", "4o", 0.4441, 0.2931, 0.7294]], "relaxed_in": "r²SCAN", "starting_structure": "a calculated one from the Alexandria database"}, "values": {"band_gap_eV": 2.09, "gap_type": "indirect, but nearly direct", "valence_top_at": "zone-boundary point k = (0, 0.5, 0)", "conduction_bottom_at": "Γ", "least_direct_gap_eV": 2.1, "least_direct_gap_at": "Γ", "band_gap_with_spin_orbit_eV": null}, "ground_state": {"method": "r²SCAN", "program": "dft", "energy_above_hull_meV_per_atom": 43, "band_gap_eV": 1.08, "band_gap_with_spin_orbit_eV": 0.97, "magnetic_order": "ferromagnetic", "kind_of_order_is_decided_in_this_method": false}, "notes_on_the_results": {"notes": ["Both edges belong to the majority spin.", "HSE06 with spin–orbit coupling isn't set up here for magnets. The change that the coupling makes in r²SCAN would leave a gap of 1.98 eV, but what it does to this partly filled shell there needn't hold in HSE06.", "The remaining notes are on the crystal's structure and ground state.", "The ground state's moments on plutonium are the spins alone, without the orbital moments that spin–orbit coupling brings. The real moments on plutonium, and their order, may be quite different, or they may vanish.", "The magnetic order is undecided, since the lowest states are too close to rank with confidence.", "The gap depends on the order: in r²SCAN and on the same k-points, another state, with opposed spins and no net moment, has a gap that is 0.12 eV wider."]}, "run_times": {"this_property": ["HSE06 single point with band energies (12 atoms, 40 k-points, bands at 7 k-points, spin-polarised): 8.0 min on 16 vCPUs (Intel Xeon).", "PBEsol+U single point, 2 runs (12 atoms, 20 k-points, spin-polarised): 25 to 27 s each on 4 vCPUs (Intel Xeon).", "PBEsol+U search for the lowest filling of the orbitals (12 atoms, 20 k-points, spin-polarised, light settings): 66 s on 4 vCPUs (Intel Xeon).", "HSE06 single point (12 atoms, 40 k-points, spin-polarised): 3.5 min on 16 vCPUs (Intel Xeon).", "Together these used 3.2 vCPU-hours."]}}